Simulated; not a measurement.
{"material": "amorphous SiO₂/largely crystalline HfO₂ with an oxide layer of 75% Nb and 25% Al", "family": "dipole layers between amorphous silica and largely crystalline hafnia", "design": {"dopant": "Nb", "codopant": "Al", "share": 25}, "added_cations_1e14_per_cm2": {"Al": 1.81, "Nb": 5.44}, "method": "Learned potentials made this structure. NEP89 quenched the two films, and PET-MAD relaxed them, and then, with every mass set to 25 u, melted the middle of the stack at 5000 K, held it at 3200 K for 4.5 ps, cooled it to 1400 K in 9 ps and then to 100 K, and relaxed it. r²SCAN at 500 eV (PAW, Γ point, dipole correction) then relaxed it for up to 12 steps, towards 0.12 eV/Å. Atoms tagged 0 stayed where the potentials put them, and those tagged 2 moved as one body. The undoped stacks' and crystalline oxides' values were calculated beforehand in the DFT code, with the same PAW files. A threshold shift is the vacuum step of a blank, which is the same stack with a layer of HfO₂, less this stack's.", "check_against_measurements": "This method missed its check: for six elements, differences between mean shifts were 0.32 V off, where 0.25 was allowed and predicting no change gives 0.44. That supports a large change's direction, and not its size. The other quantities are unchecked. Measured with Al alone, in other stacks: +40 mV for each 10¹⁴/cm² (Suarez-Segovia et al., IEEE Electron Device Letters), and +0.12 V for 0.56 nm of its oxide (Zheng et al., IEEE Transactions on Electron Devices, 2022). No measured shift was compared for Nb.", "limits": "There is no silicon channel, gate metal or fixed charge, and the layer was put at the interface by hand. The potentials have no explicit long-range electrostatics. PET-MAD's energies favour large dipoles more than r²SCAN's do, so it probably exaggerates differences between layers. The slab's free faces can set its gap. The melt's height is fixed by an assumed volume for each oxide, which the added thickness mostly repeats.", "note": "This is one small glass. Its step scatters from glass to glass by 0.6 to 1.2 V, depending on the layer, so only the mean of many is a prediction. A state's shares are as the DFT code divides it among the atoms, and another division would give other shares.", "zero_of_the_shifts": "The blank only adds HfO₂ to HfO₂, which should shift nothing, yet its vacuum step lies 0.26 ± 0.05 V from that of the stack with no layer, for an unknown cause. So the zero of these shifts is unsure by about that much, and those from the blank were mostly more negative than the measured ones. This layer's mean shift is negative from the blank and positive from the stack with no layer, so the calculation doesn't show which way it moves a threshold.", "threshold_shift_of_all_cells_V": {"mean": -0.023, "standard_error": 0.067, "cells": 127, "mean_from_the_stack_with_no_layer": 0.238}, "r2SCAN": {"vacuum_step_hafnia_less_silica_eV": -0.756, "slab_gap_eV": 2.832, "highest_filled_state_shares": {"Si": 0.0, "O": 0.95, "Hf": 0.05, "Nb": 0.0, "Al": 0.0}, "lowest_empty_state_shares": {"Si": 0.01, "O": 0.33, "Hf": 0.03, "Nb": 0.63, "Al": 0.0}, "threshold_shift_V": -0.844, "largest_force_left_eV_per_angstrom": 0.095, "dopants": {"Al": {"effective_coordination_number": 4.28, "oxygen_bond_angstrom": 1.799, "share_of_its_oxygens_on_Si": 0.33, "share_of_its_oxygens_on_Hf": 0.56}, "Nb": {"effective_coordination_number": 4.63, "oxygen_bond_angstrom": 1.912, "share_of_its_oxygens_on_Si": 0.29, "share_of_its_oxygens_on_Hf": 0.58}}, "Si_O_Si_bridges": 41, "oxygens_on_one_Si": 14, "O_O_bonds": 0}, "structure_from_the_learned_potentials": {"cell_angstrom": [10.5, 10.5, 30.0], "elements": "Si Si Si Si O Si O O O O O O O O Si O Si O O O O Si Si O Si O Si Si O Si O Si O O Si O O Si Si O Si O O O Si O Si O O O O O O O O Si O O O Si O O O O O O Si O O O Si O O O O Hf Hf Hf O O Hf O Hf O Hf O O Hf O O Hf Hf O O Hf Hf O O Hf Hf O O O O Hf O O Hf O Hf O O Hf O O O O O O O Hf O O O O Hf Hf O O O O O Hf Hf O O O O O O O O Hf Hf O O O O Nb O Nb Nb Nb Nb O O O Al O O O Nb O O O O Al O O O", "tags": "10110101010010101001100110010000001010010001110011011111001011010101111012222222211112211112212111111122111221212121221211121121221112221212222211111111111111111111111111", "positions_angstrom": [[5.904, 1.298, 10.935], [0.029, 0.477, 6.487], [3.322, 2.335, 11.898], [1.383, 1.089, 10.133], [0.359, 4.674, 5.848], [10.047, 3.553, 10.996], [9.82, 3.483, 7.87], [7.068, 0.801, 11.89], [0.684, 6.24, 8.057], [5.534, 6.968, 13.547], [0.181, 1.954, 5.835], [3.672, 9.9, 8.139], [10.029, 7.399, 10.415], [10.15, 7.222, 5.859], [4.861, 3.743, 9.743], [7.643, 7.976, 5.937], [10.296, 6.096, 9.462], [6.54, 6.491, 7.735], [8.519, 3.264, 5.567], [5.335, 0.108, 9.995], [1.517, 10.011, 13.562], [5.299, 6.483, 8.747], [2.772, 0.63, 7.538], [2.501, 2.841, 13.117], [6.968, 7.752, 13.362], [7.267, 3.893, 7.789], [9.726, 9.904, 9.008], [10.465, 4.168, 15.908], [4.418, 3.445, 8.238], [9.18, 8.419, 6.363], [9.658, 9.838, 5.688], [4.358, 3.107, 6.668], [4.987, 6.878, 5.656], [2.139, 1.494, 8.766], [8.901, 2.752, 13.671], [1.559, 10.446, 6.695], [6.845, 9.28, 13.864], [0.732, 6.16, 6.427], [6.57, 6.749, 6.146], [5.218, 7.998, 9.344], [3.713, 6.039, 6.319], [9.44, 8.628, 7.982], [3.912, 6.239, 7.923], [3.598, 3.443, 10.727], [4.392, 9.378, 9.517], [3.737, 5.015, 14.206], [8.556, 4.02, 8.744], [9.779, 0.637, 7.932], [6.034, 2.668, 10.091], [7.708, 2.741, 17.379], [2.232, 6.563, 5.926], [0.443, 2.249, 10.695], [5.39, 5.286, 9.848], [7.596, 7.714, 11.819], [8.654, 3.291, 10.17], [8.946, 8.375, 11.189], [7.074, 5.351, 5.496], [8.817, 5.601, 9.067], [9.62, 3.672, 12.547], [9.993, 3.36, 6.258], [0.334, 4.881, 10.444], [2.54, 0.967, 11.299], [3.708, 4.437, 5.971], [0.605, 10.176, 9.878], [3.584, 1.677, 6.579], [9.532, 3.043, 15.142], [7.146, 3.866, 6.165], [3.013, 7.5, 13.155], [8.024, 6.904, 14.283], [8.607, 9.59, 10.135], [4.025, 6.572, 14.091], [5.812, 2.971, 5.934], [8.135, 10.06, 17.616], [0.772, 6.644, 24.451], [7.776, 6.644, 24.444], [4.276, 0.025, 22.973], [6.025, 2.69, 24.074], [7.775, 0.027, 22.975], [6.025, 4.16, 22.681], [9.527, 6.689, 22.488], [9.524, 2.689, 24.08], [5.874, 0.034, 18.85], [6.018, 6.812, 20.401], [7.427, 5.362, 20.858], [4.039, 9.593, 19.199], [6.026, 6.688, 22.488], [9.526, 4.161, 22.69], [1.585, 0.988, 16.913], [9.77, 9.055, 12.408], [4.15, 5.512, 20.492], [6.25, 0.702, 13.734], [7.776, 5.275, 22.971], [7.771, 3.837, 24.501], [8.052, 2.499, 20.112], [0.775, 5.277, 22.976], [7.646, 4.235, 19.227], [4.22, 0.525, 20.795], [1.054, 5.515, 20.877], [0.676, 4.465, 19.135], [2.266, 1.644, 20.419], [0.517, 2.739, 20.348], [3.929, 5.557, 17.527], [2.522, 1.441, 22.491], [2.524, 9.413, 22.69], [9.609, 1.193, 20.331], [0.856, 0.22, 20.845], [2.19, 9.615, 16.547], [0.773, 0.027, 22.977], [6.027, 1.438, 22.491], [5.521, 6.522, 16.799], [2.521, 6.692, 22.493], [2.675, 0.688, 18.697], [4.275, 5.276, 22.972], [1.185, 4.665, 15.02], [4.277, 6.642, 24.446], [2.394, 8.381, 18.931], [9.524, 9.412, 22.685], [4.276, 3.835, 24.499], [6.136, 5.568, 18.603], [6.026, 9.41, 22.684], [6.257, 1.315, 20.366], [7.868, 0.168, 20.868], [7.439, 7.56, 16.967], [0.774, 1.395, 24.452], [3.874, 7.235, 15.617], [2.558, 6.784, 20.31], [2.525, 2.689, 24.077], [7.388, 1.032, 15.497], [7.774, 9.086, 24.501], [0.772, 9.087, 24.502], [1.756, 6.065, 18.524], [5.007, 3.077, 17.295], [2.158, 7.68, 17.034], [2.524, 7.94, 24.078], [4.276, 9.084, 24.501], [0.775, 3.838, 24.504], [5.126, 8.328, 17.847], [7.775, 1.395, 24.45], [5.634, 3.182, 19.824], [4.274, 1.393, 24.446], [2.525, 4.162, 22.688], [9.524, 1.44, 22.494], [6.025, 7.938, 24.074], [9.524, 7.939, 24.074], [3.318, 9.04, 10.708], [10.338, 0.649, 15.79], [9.347, 5.363, 16.099], [9.341, 5.029, 18.893], [8.987, 7.192, 15.92], [4.827, 1.714, 12.154], [4.357, 4.123, 18.693], [10.17, 10.116, 13.92], [6.345, 3.01, 15.826], [2.996, 9.292, 12.573], [4.308, 8.123, 20.564], [10.144, 1.115, 18.326], [6.27, 4.894, 15.805], [2.597, 3.677, 14.642], [7.15, 8.151, 19.695], [0.451, 3.504, 17.3], [4.398, 10.02, 13.351], [8.761, 1.087, 16.88], [7.298, 2.881, 13.835], [0.282, 7.476, 16.59], [9.393, 8.914, 15.052], [9.33, 1.196, 13.335], [6.831, 9.016, 18.227], [2.742, 3.373, 19.284], [2.455, 2.294, 15.817], [5.112, 2.038, 14.88]]}, "structure_after_r2SCAN": {"cell_angstrom": [10.5, 10.5, 30.0], "elements": "Si Si Si Si O Si O O O O O O O O Si O Si O O O O Si Si O Si O Si Si O Si O Si O O Si O O Si Si O Si O O O Si O Si O O O O O O O O Si O O O Si O O O O O O Si O O O Si O O O O Hf Hf Hf O O Hf O Hf O Hf O O Hf O O Hf Hf O O Hf Hf O O Hf Hf O O O O Hf O O Hf O Hf O O Hf O O O O O O O Hf O O O O Hf Hf O O O O O Hf Hf O O O O O O O O Hf Hf O O O O Nb O Nb Nb Nb Nb O O O Al O O O Nb O O O O Al O O O", "tags": "10110101010010101001100110010000001010010001110011011111001011010101111012222222211112211112212111111122111221212121221211121121221112221212222211111111111111111111111111", "positions_angstrom": [[5.957, 1.289, 10.959], [0.029, 0.477, 6.487], [3.383, 2.289, 11.888], [1.404, 1.056, 10.129], [0.359, 4.674, 5.848], [10.1, 3.534, 10.958], [9.82, 3.483, 7.87], [7.172, 0.806, 11.871], [0.684, 6.24, 8.057], [5.997, 6.811, 13.712], [0.181, 1.954, 5.835], [3.672, 9.9, 8.139], [10.146, 7.387, 10.385], [10.15, 7.222, 5.859], [4.883, 3.73, 9.745], [7.643, 7.976, 5.937], [10.315, 6.073, 9.444], [6.54, 6.491, 7.735], [8.519, 3.264, 5.567], [5.426, 0.109, 9.968], [1.893, 9.801, 13.569], [5.299, 6.483, 8.747], [2.772, 0.63, 7.538], [2.638, 2.789, 13.163], [7.381, 7.652, 13.456], [7.267, 3.893, 7.789], [9.726, 9.904, 9.008], [10.891, 4.072, 15.947], [4.418, 3.445, 8.238], [9.18, 8.419, 6.363], [9.658, 9.838, 5.688], [4.358, 3.107, 6.668], [4.987, 6.878, 5.656], [2.139, 1.494, 8.766], [9.258, 2.685, 13.687], [1.559, 10.446, 6.695], [7.247, 9.178, 13.969], [0.732, 6.16, 6.427], [6.57, 6.749, 6.146], [5.245, 8.008, 9.314], [3.713, 6.039, 6.319], [9.44, 8.628, 7.982], [3.912, 6.239, 7.923], [3.633, 3.432, 10.741], [4.451, 9.402, 9.505], [4.195, 4.816, 14.245], [8.556, 4.02, 8.744], [9.779, 0.637, 7.932], [6.062, 2.663, 10.102], [8.204, 2.681, 17.363], [2.232, 6.563, 5.926], [0.42, 2.197, 10.638], [5.396, 5.284, 9.842], [7.839, 7.656, 11.872], [8.669, 3.316, 10.186], [9.133, 8.375, 11.209], [7.074, 5.351, 5.496], [8.817, 5.601, 9.067], [9.832, 3.666, 12.539], [9.993, 3.36, 6.258], [0.378, 4.849, 10.384], [2.558, 0.982, 11.274], [3.708, 4.437, 5.971], [0.64, 10.144, 9.833], [3.584, 1.677, 6.579], [9.97, 2.972, 15.122], [7.146, 3.866, 6.165], [3.484, 7.28, 13.184], [8.526, 6.829, 14.281], [8.668, 9.571, 10.18], [4.476, 6.378, 14.165], [5.812, 2.971, 5.934], [8.677, 9.999, 17.59], [1.384, 6.551, 24.454], [8.387, 6.55, 24.446], [4.887, -0.068, 22.976], [6.636, 2.596, 24.076], [8.386, -0.066, 22.978], [6.636, 4.067, 22.684], [10.138, 6.595, 22.491], [10.135, 2.596, 24.083], [6.456, -0.042, 18.863], [6.616, 6.728, 20.412], [8.018, 5.259, 20.865], [4.614, 9.509, 19.187], [6.637, 6.594, 22.491], [10.137, 4.067, 22.692], [2.082, 0.822, 16.93], [10.023, 9.05, 12.385], [4.755, 5.408, 20.544], [6.641, 0.591, 13.789], [8.387, 5.182, 22.973], [8.382, 3.744, 24.504], [8.655, 2.383, 20.053], [1.387, 5.184, 22.979], [8.224, 4.157, 19.239], [4.805, 0.422, 20.79], [1.661, 5.397, 20.881], [1.208, 4.364, 19.157], [2.859, 1.538, 20.424], [1.087, 2.613, 20.313], [4.5, 5.594, 17.711], [3.133, 1.347, 22.494], [3.135, 9.32, 22.692], [10.204, 1.068, 20.322], [1.458, 0.122, 20.848], [2.686, 9.471, 16.545], [1.384, -0.066, 22.979], [6.638, 1.344, 22.493], [6.073, 6.452, 16.826], [3.132, 6.598, 22.495], [3.235, 0.585, 18.691], [4.886, 5.182, 22.975], [1.647, 4.602, 15.131], [4.888, 6.549, 24.449], [2.979, 8.267, 18.934], [10.135, 9.318, 22.687], [4.887, 3.741, 24.502], [6.743, 5.502, 18.605], [6.637, 9.316, 22.687], [6.859, 1.224, 20.376], [8.46, 0.072, 20.866], [7.988, 7.491, 16.991], [1.386, 1.301, 24.454], [4.302, 7.045, 15.677], [3.147, 6.674, 20.308], [3.136, 2.596, 24.079], [7.914, 0.937, 15.499], [8.385, 8.992, 24.504], [1.383, 8.994, 24.504], [2.248, 5.967, 18.519], [5.481, 3.046, 17.312], [2.656, 7.531, 17.064], [3.135, 7.846, 24.08], [4.887, 8.991, 24.503], [1.386, 3.744, 24.506], [5.699, 8.302, 17.788], [8.386, 1.301, 24.453], [6.224, 3.095, 19.826], [4.885, 1.299, 24.448], [3.136, 4.068, 22.69], [10.136, 1.347, 22.497], [6.636, 7.844, 24.076], [10.135, 7.845, 24.077], [3.454, 9.051, 10.767], [10.842, 0.596, 15.728], [9.783, 5.268, 16.132], [9.903, 4.987, 18.93], [9.494, 7.104, 15.925], [4.869, 1.65, 12.15], [4.922, 4.068, 18.767], [10.548, 10.059, 13.905], [6.818, 2.911, 15.866], [3.391, 9.083, 12.66], [4.904, 8.015, 20.532], [10.718, 0.942, 18.293], [6.739, 4.801, 15.826], [2.99, 3.547, 14.689], [7.715, 8.072, 19.677], [0.842, 3.371, 17.33], [4.814, 9.869, 13.341], [9.29, 1.038, 16.863], [7.658, 2.801, 13.89], [0.768, 7.384, 16.577], [9.844, 8.856, 15.052], [9.659, 1.137, 13.312], [7.391, 8.954, 18.217], [3.317, 3.295, 19.331], [2.917, 2.167, 15.847], [5.57, 1.839, 14.999]]}, "run_times": ["melt and quench of 2 cells with the learned potential PET-MAD, 64 runs (170 atoms): 2,141 to 6,332 s each on 4 vCPUs (AMD EPYC, Intel Xeon).", "r²SCAN relaxation, 128 runs (170 atoms): 119 to 1,205 s each on 16 vCPUs (AMD EPYC, Intel Xeon).", "HSE06 single point, 4 runs (170 atoms): 407 to 812 s each on 16 vCPUs (AMD EPYC)."]}